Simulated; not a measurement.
{"material": "amorphous SiO₂/largely crystalline HfO₂ with an oxide layer of 50% In and 50% Li, at 3.6×10¹⁴ cations/cm²", "family": "thinner and thicker dipole layers between amorphous silica and largely crystalline hafnia", "design": {"dopant": "Li", "codopant": "In", "share": 50, "cations": 4}, "added_cations_1e14_per_cm2": {"In": 1.81, "Li": 1.81}, "method": "Learned potentials made this structure. NEP89 quenched the two films, and PET-MAD relaxed them, and then, with every mass set to 25 u, melted the middle of the stack at 5000 K, held it at 3200 K for 4.5 ps, cooled it to 1400 K in 9 ps and then to 100 K, and relaxed it. r²SCAN at 500 eV (PAW, Γ point, dipole correction) then relaxed it for up to 12 steps, towards 0.12 eV/Å. Atoms tagged 0 stayed where the potentials put them, and those tagged 2 moved as one body. The undoped stacks' and crystalline oxides' values were calculated beforehand in the DFT code, with the same PAW files. A threshold shift is the vacuum step of a blank, which is the same stack with a layer of HfO₂, less this stack's. The blank's layer has as many cations as this one. What HSE06 adds to the blank is taken from a blank with eight. No cell was tested for whether bonds still join the silica to the hafnia.", "check_against_measurements": "At this dose the method failed its check. With La, Al and Y, mean shifts from the blank were 0.165 V off, where predicting no shift gives 0.166, though the three came out in the measured order. From the stack with no layer, which wasn't the check's zero, they were 0.05 V off. The measured values were interpolated or scaled from other doses, and the other elements and quantities are unchecked at this one. No measured shift was compared for In. No measured shift was compared for Li.", "limits": "There is no silicon channel, gate metal or fixed charge, and the layer was put at the interface by hand. The potentials have no explicit long-range electrostatics. PET-MAD's energies favour large dipoles more than r²SCAN's do, so it probably exaggerates differences between layers. The slab's free faces can set its gap. The melt's height is fixed by an assumed volume for each oxide, which the added thickness mostly repeats.", "note": "This is one small glass. Its step scatters from glass to glass by 0.6 to 1.2 V, depending on the layer, so only the mean of many is a prediction. A state's shares are as the DFT code divides it among the atoms, and another division would give other shares.", "zero_of_the_shifts": "The blank only adds HfO₂ to HfO₂, which should shift nothing, yet its vacuum step lies 0.21 ± 0.05 V from that of the stack with no layer, for an unknown cause. So the zero of these shifts is unsure by about that much, and those from the blank were mostly more negative than the measured ones.", "threshold_shift_of_all_cells_V": {"mean": -0.477, "standard_error": 0.083, "cells": 128, "mean_from_the_stack_with_no_layer": -0.264}, "r2SCAN": {"vacuum_step_hafnia_less_silica_eV": -1.167, "slab_gap_eV": 4.049, "highest_filled_state_shares": {"O": 0.95, "Si": 0.0, "Hf": 0.04, "In": 0.0, "Li": 0.0}, "lowest_empty_state_shares": {"O": 0.51, "Si": 0.06, "Hf": 0.09, "In": 0.33, "Li": 0.01}, "threshold_shift_V": -0.23, "largest_force_left_eV_per_angstrom": 0.112, "dopants": {"In": {"effective_coordination_number": 4.45, "oxygen_bond_angstrom": 2.12, "share_of_its_oxygens_on_Si": 0.56, "share_of_its_oxygens_on_Hf": 0.67}, "Li": {"effective_coordination_number": 2.29, "oxygen_bond_angstrom": 1.925, "share_of_its_oxygens_on_Si": 0.4, "share_of_its_oxygens_on_Hf": 0.8}}, "Si_O_Si_bridges": 44, "oxygens_on_one_Si": 8, "O_O_bonds": 0}, "structure_from_the_learned_potentials": {"cell_angstrom": [10.5, 10.5, 27.0], "elements": "O Si Si Si O O O Si O O O Si Si O Si O Si Si Si O Si O O Si O O O Si Si O O O O O Si O O Si O O Si O O O O Si O O Si O O O O Si O Si O O O Si Si O O Si O O O O O O O O O O O O O O O Hf O O O Hf O O O Hf O O Hf O Hf O O O O Hf O O O Hf O O Hf O O Hf Hf Hf O O O Hf O Hf O O O O O Hf Hf Hf Hf O O O Hf Hf O O Hf O O O Hf Hf Hf O Hf O O O O O In Li O O In Li", "tags": "00111100000110111001000110100110001110100111110011010100111110001101111012212111111212121221211121122221122121122121221212122111122212221121222111111111", "positions_angstrom": [[3.377, 3.662, 5.728], [4.443, 4.417, 6.711], [7.326, 6.807, 8.732], [3.573, 0.887, 12.234], [3.685, 7.174, 12.48], [3.751, 2.381, 12.801], [4.053, 10.207, 8.176], [3.452, 9.07, 7.173], [10.32, 10.194, 5.541], [0.429, 7.787, 6.824], [9.6, 4.135, 7.039], [4.758, 7.162, 11.29], [4.786, 10.02, 9.688], [0.727, 4.237, 5.084], [6.616, 3.257, 11.894], [4.225, 0.658, 10.718], [0.19, 7.124, 11.188], [1.226, 7.245, 8.173], [0.24, 4.218, 8.158], [3.298, 6.524, 16.384], [5.361, 7.169, 6.656], [0.87, 9.965, 7.996], [9.397, 2.346, 5.05], [7.819, 9.653, 9.86], [0.689, 1.29, 9.88], [4.699, 8.564, 6.269], [7.647, 4.531, 11.958], [9.644, 3.925, 5.452], [10.428, 0.563, 8.671], [0.924, 5.662, 11.416], [9.033, 0.018, 9.264], [4.219, 6.012, 6.589], [7.773, 5.666, 7.683], [6.551, 6.678, 5.664], [0.683, 1.446, 11.491], [5.423, 3.524, 10.77], [10.499, 3.866, 9.698], [0.819, 9.331, 6.496], [4.0, 10.194, 13.216], [2.749, 7.837, 8.011], [1.814, 3.294, 5.93], [8.08, 8.152, 9.253], [2.712, 3.949, 10.411], [0.7, 8.212, 12.254], [8.153, 5.067, 14.503], [1.159, 4.187, 10.832], [6.019, 4.172, 6.319], [0.948, 5.666, 8.269], [8.261, 0.582, 12.439], [6.379, 10.229, 9.398], [9.992, 1.498, 7.418], [7.902, 9.782, 11.497], [1.41, 1.772, 5.52], [4.226, 4.33, 9.884], [2.364, 9.515, 6.045], [7.235, 5.285, 6.174], [6.305, 6.955, 11.92], [0.794, 3.025, 11.932], [0.562, 7.652, 9.658], [7.623, 6.086, 11.453], [6.668, 4.418, 14.522], [4.112, 3.984, 8.236], [5.928, 7.349, 8.184], [10.37, 1.303, 5.836], [7.264, 5.784, 9.931], [9.875, 0.818, 12.187], [1.483, 3.366, 7.528], [7.42, 1.836, 11.783], [4.634, 8.552, 10.404], [9.086, 6.8, 11.549], [4.443, 5.9, 10.257], [8.346, 4.826, 5.057], [8.843, 9.091, 17.348], [3.338, 5.258, 20.132], [10.337, 0.007, 20.129], [10.309, 1.04, 16.251], [6.837, 7.785, 19.942], [3.47, 3.992, 16.18], [8.535, 3.868, 17.967], [3.314, 7.971, 17.8], [5.115, 9.143, 18.151], [1.587, 1.352, 18.218], [3.362, 1.322, 16.26], [10.338, 3.784, 21.518], [1.424, 9.108, 17.687], [8.586, 2.49, 21.889], [5.086, 3.893, 18.112], [1.587, 1.12, 20.412], [6.829, 6.505, 16.478], [5.086, 7.742, 21.898], [3.338, 3.782, 21.515], [1.94, 0.618, 12.042], [5.089, 1.119, 20.412], [5.049, 6.68, 18.297], [1.593, 6.617, 18.292], [6.688, 9.368, 16.179], [3.336, 2.531, 19.929], [8.329, 0.207, 16.132], [10.345, 6.526, 16.304], [1.591, 4.93, 21.949], [3.337, 0.004, 20.126], [8.587, 6.376, 20.429], [1.587, 2.49, 21.883], [5.065, 1.348, 18.276], [1.575, 5.234, 16.41], [8.588, 10.186, 21.946], [10.338, 5.26, 20.136], [6.884, 8.025, 17.758], [10.336, 9.039, 21.524], [1.727, 0.044, 16.302], [10.252, 3.971, 16.127], [5.087, 2.489, 21.884], [10.33, 2.535, 19.931], [8.635, 5.312, 16.548], [5.088, 4.929, 21.948], [10.359, 7.827, 17.865], [10.328, 7.786, 19.943], [8.585, 7.743, 21.904], [8.267, 0.244, 14.03], [6.836, 2.533, 19.93], [6.698, 1.382, 16.269], [8.587, 1.123, 20.414], [6.812, 2.708, 17.828], [5.09, 6.371, 20.426], [6.839, 3.782, 21.517], [1.718, 4.859, 14.424], [6.684, 3.975, 16.129], [8.518, 1.334, 18.149], [5.055, 0.017, 16.683], [3.338, 9.038, 21.521], [6.839, 5.258, 20.134], [1.589, 10.185, 21.943], [10.316, 2.581, 17.706], [5.086, 10.185, 21.944], [1.585, 7.743, 21.896], [8.589, 4.931, 21.95], [5.021, 5.379, 16.71], [3.309, 2.691, 17.799], [6.838, 9.037, 21.524], [1.568, 3.832, 17.887], [1.588, 6.372, 20.426], [6.838, 0.005, 20.129], [3.335, 7.783, 19.941], [8.605, 6.659, 18.295], [5.236, 5.249, 14.535], [3.482, 9.3, 16.237], [3.513, 3.958, 14.027], [10.39, 9.596, 13.334], [1.267, 9.636, 14.615], [6.234, 3.226, 13.499], [2.548, 8.699, 13.238], [10.402, 4.304, 14.104]]}, "structure_after_r2SCAN": {"cell_angstrom": [10.5, 10.5, 27.0], "elements": "O Si Si Si O O O Si O O O Si Si O Si O Si Si Si O Si O O Si O O O Si Si O O O O O Si O O Si O O Si O O O O Si O O Si O O O O Si O Si O O O Si Si O O Si O O O O O O O O O O O O O O O Hf O O O Hf O O O Hf O O Hf O Hf O O O O Hf O O O Hf O O Hf O O Hf Hf Hf O O O Hf O Hf O O O O O Hf Hf Hf Hf O O O Hf Hf O O Hf O O O Hf Hf Hf O Hf O O O O O In Li O O In Li", "tags": "00111100000110111001000110100110001110100111110011010100111110001101111012212111111212121221211121122221122121122121221212122111122212221121222111111111", "positions_angstrom": [[3.377, 3.662, 5.728], [4.443, 4.417, 6.711], [7.326, 6.813, 8.705], [3.521, 0.782, 12.309], [3.618, 7.375, 12.491], [3.588, 2.329, 12.679], [4.053, 10.207, 8.176], [3.452, 9.07, 7.173], [10.32, 10.194, 5.541], [0.429, 7.787, 6.824], [9.6, 4.135, 7.039], [4.709, 7.12, 11.355], [4.802, 9.926, 9.689], [0.727, 4.237, 5.084], [6.619, 3.146, 11.605], [4.259, 0.441, 10.86], [0.168, 6.986, 11.131], [1.226, 7.245, 8.173], [0.24, 4.218, 8.158], [2.6, 6.401, 15.883], [5.361, 7.169, 6.656], [0.87, 9.965, 7.996], [9.397, 2.346, 5.05], [7.826, 9.604, 9.728], [0.726, 1.218, 9.889], [4.699, 8.564, 6.269], [7.734, 4.345, 11.685], [9.644, 3.925, 5.452], [10.428, 0.563, 8.671], [0.914, 5.536, 11.287], [9.012, 0.044, 9.213], [4.219, 6.012, 6.589], [7.773, 5.666, 7.683], [6.551, 6.678, 5.664], [0.672, 1.292, 11.5], [5.416, 3.434, 10.538], [10.444, 3.767, 9.656], [0.819, 9.331, 6.496], [3.891, 10.284, 13.54], [2.749, 7.837, 8.011], [1.814, 3.294, 5.93], [8.161, 8.139, 9.1], [2.677, 3.83, 10.352], [0.669, 8.023, 12.219], [7.481, 5.159, 14.113], [1.126, 4.045, 10.76], [6.019, 4.172, 6.319], [0.948, 5.666, 8.269], [8.159, 0.52, 12.209], [6.375, 10.181, 9.321], [9.992, 1.498, 7.418], [7.924, 9.634, 11.362], [1.41, 1.772, 5.52], [4.178, 4.294, 9.859], [2.364, 9.515, 6.045], [7.235, 5.285, 6.174], [6.226, 6.758, 12.027], [0.822, 2.889, 11.894], [0.522, 7.622, 9.638], [7.567, 5.972, 11.462], [6.078, 4.344, 14.12], [4.112, 3.984, 8.236], [5.928, 7.349, 8.184], [10.37, 1.303, 5.836], [7.132, 5.872, 9.937], [9.787, 0.748, 12.108], [1.483, 3.366, 7.528], [7.39, 1.725, 11.428], [4.746, 8.432, 10.348], [9.054, 6.666, 11.521], [4.322, 5.825, 10.38], [8.346, 4.826, 5.057], [8.136, 8.985, 16.952], [2.602, 5.114, 19.645], [9.601, -0.136, 19.642], [9.613, 0.997, 15.878], [6.1, 7.642, 19.455], [2.745, 3.872, 15.754], [7.823, 3.739, 17.557], [2.615, 7.843, 17.3], [4.358, 9.036, 17.503], [0.874, 1.242, 17.794], [2.587, 1.189, 15.788], [9.602, 3.64, 21.031], [0.756, 8.98, 17.277], [7.85, 2.347, 21.402], [4.382, 3.773, 17.644], [0.851, 0.977, 19.925], [6.076, 6.427, 16.031], [4.35, 7.599, 21.41], [2.602, 3.639, 21.028], [1.906, 0.414, 12.052], [4.353, 0.976, 19.925], [4.3, 6.552, 17.828], [0.874, 6.472, 17.803], [6.044, 9.272, 15.672], [2.6, 2.388, 19.441], [7.646, 0.122, 15.767], [9.635, 6.45, 15.84], [0.855, 4.787, 21.462], [2.601, -0.139, 19.639], [7.851, 6.232, 19.942], [0.85, 2.346, 21.396], [4.342, 1.199, 17.721], [0.84, 5.136, 16.003], [7.852, 10.043, 21.459], [9.602, 5.116, 19.649], [6.147, 7.95, 17.267], [9.6, 8.896, 21.037], [0.946, -0.007, 15.951], [9.523, 3.906, 15.697], [4.351, 2.346, 21.397], [9.594, 2.392, 19.444], [7.922, 5.227, 16.161], [4.352, 4.786, 21.46], [9.656, 7.728, 17.4], [9.592, 7.643, 19.456], [7.849, 7.6, 21.417], [7.87, 0.215, 13.747], [6.1, 2.39, 19.442], [5.994, 1.294, 15.744], [7.851, 0.98, 19.927], [6.076, 2.561, 17.35], [4.354, 6.228, 19.938], [6.103, 3.639, 21.03], [0.994, 4.79, 14.016], [6.077, 3.912, 15.719], [7.763, 1.199, 17.689], [4.34, -0.094, 15.932], [2.601, 8.895, 21.034], [6.103, 5.115, 19.647], [0.852, 10.042, 21.456], [9.592, 2.526, 17.277], [4.35, 10.042, 21.457], [0.849, 7.6, 21.409], [7.853, 4.788, 21.463], [4.313, 5.252, 16.25], [2.614, 2.543, 17.336], [6.102, 8.894, 21.036], [0.851, 3.704, 17.442], [0.852, 6.229, 19.939], [6.102, -0.138, 19.642], [2.599, 7.64, 19.454], [7.893, 6.544, 17.82], [4.58, 5.002, 14.06], [2.746, 9.076, 15.616], [2.761, 3.878, 13.622], [9.927, 9.159, 12.976], [0.574, 9.611, 14.281], [6.094, 3.083, 13.134], [2.319, 8.687, 13.428], [9.637, 4.338, 13.709]]}, "run_times": ["melt and quench of 2 cells with the learned potential PET-MAD, 64 runs (152 atoms): 3,425 to 6,943 s each on 4 vCPUs (AMD EPYC, Intel Xeon).", "r²SCAN relaxation, 128 runs (152 atoms): 103 to 882 s each on 16 vCPUs (AMD EPYC, Intel Xeon).", "HSE06 single point, 4 runs (152 atoms): 341 to 690 s each on 16 vCPUs (AMD EPYC, Intel Xeon)."]}